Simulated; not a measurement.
{"formula": "NaTa3N5", "space_group": "Cmcm", "property": "plasma frequency and Fermi velocity", "method": {"name": "r²SCAN", "program": "The DFT code and BoltzTraP2 26.3.1", "known_error": "In our tests on 28 metals, its plasma frequencies missed the measured ones by 13% in the median and were mostly too high, most of all in the magnets Fe and FeSn, at 1.7 and 2.6 times the measured."}, "notes": ["BoltzTraP2 interpolated the bands from 193 irreducible k-points. The sums over the Fermi surface are at 300 K, without spin–orbit coupling. The plasma frequency is Drude's, unscreened. All electrons are taken to have one mean free path λ, which isn't calculated. Correlations that make electrons heavier are left out."], "structure": {"cell": {"a": 4.003, "b": 10.2, "c": 10.366}, "sites": [["Na", "4c", 0, 0.0061, 0.25], ["Ta", "4c", 0, 0.2983, 0.25], ["Ta", "8f", 0, 0.3597, 0.547], ["N", "4c", 0, 0.7525, 0.25], ["N", "8f", 0, 0.1805, 0.0792], ["N", "8f", 0, 0.455, 0.1211]], "relaxed_in": "r²SCAN", "starting_structure": "a measured one from the Crystallography Open Database"}, "values": {"plasma_frequency_eV": 2.46, "rms_fermi_velocity_1e5_m_per_s": 3.26, "resistivity_times_mean_free_path_1e-16_ohm_m2": 27.8, "lowest_plasma_frequency_eV": 2.39, "highest_plasma_frequency_eV": 2.57, "resistivity_times_mean_free_path_along_best_axis_1e-16_ohm_m2": 26.2, "resistivity_times_mean_free_path_along_worst_axis_1e-16_ohm_m2": 30.1}, "ground_state": {"method": "r²SCAN", "program": "dft", "energy_above_hull_meV_per_atom": 42, "magnetic_order": "none"}, "notes_on_the_results": {"notes": ["The plasma frequency is 2.57 eV along a, 2.42 along c and 2.39 along b, with a root mean square of 2.46. On their own k-mesh, these sums have 0.26 states per eV and atom at the Fermi level.", "The resistivity times λ is 26.2 × 10⁻¹⁶ Ω m² along c, 27.3 along a and 30.1 along b, with a harmonic mean of 27.8."]}, "run_times": {"this_property": ["r²SCAN single point with band energies, 3 runs (18 atoms, 240 k-points): from 12 s (bands at 78 k-points) to 22 s (bands at 320 k-points) on 16 vCPUs (AMD EPYC), summing to 49 s.", "BoltzTraP2, band interpolation and Boltzmann transport, 2 runs (18 atoms, 3 bands): 3 s (78 irreducible k-points) and 4 s (193 irreducible k-points) on 4 vCPUs (Intel Xeon).", "Together these used 14 vCPU-minutes."]}}